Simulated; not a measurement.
{"formula": "Sc2Nb", "space_group": "C2/m", "property": "Bader charges", "method": {"name": "r²SCAN, with Bader's analysis of the density", "program": "our DFT code", "known_error": "In our tests on over 100 crystals, our DFT code's and VASP's mean charges of an element differed by 0.01 e in the median, and by about 0.3 e at most, in perchlorates, where our DFT code's match a calculation with all the electrons."}, "notes": ["Sites are numbered by element in the order of the structure's list, and are given only where an element's atoms differ by 0.05 e or more.", "A Bader charge is not an oxidation state: in a salt it's usually smaller, and in an alloy it also counts how the atoms share the space.", "Our own script averages the atoms' charges, and gives any maximum of the density on a bond between two like atoms of a non-metal or metalloid to those atoms.", "Electrons between the atoms, as in an electride, count as an atom's unless the density has a maximum there."], "values": {"mean_charges_e": {"Sc": 0.98, "Nb": -1.96}, "charges_of_unlike_sites_e": {"Sc1": 1.12, "Sc2": 0.84}, "mean_basin_volumes_Å3": {"Sc": 15.7, "Nb": 34.3}}, "structure": {"cell": {"a": 11.665, "b": 3.088, "c": 8.626, "beta": 122.25}, "sites": [["Sc", "4i", 0.1153, 0, 0.3412], ["Sc", "4i", 0.3555, 0, 0.9766], ["Nb", "4i", 0.3832, 0, 0.3397]], "relaxed_in": "r²SCAN", "starting_structure": "a calculated one from the Open Quantum Materials Database"}, "ground_state": {"method": "r²SCAN", "program": "our DFT code", "energy_above_hull_meV_per_atom": 80, "magnetic_order": "none"}, "run_times": {"this_property": ["Our DFT code, r²SCAN single point with Bader charges (6 atoms, 735 k-points): 36 s on 4 vCPUs (AMD EPYC)."]}}